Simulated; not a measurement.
{"step": "Al(N(CH3)2)2(Cp)* → Al(N(CH3)2)2* + (Cp)*", "abbreviations": {"Cp": "cyclopentadienyl, C5H5"}, "face": "RhAl(110)", "about": "Part of a network of reactions for the thermal atomic layer deposition of RhAl on itself. The slab was cut from the crystal at rev-vdW-DF2's lattice (a = 2.990 Å), and is 6.4 Å thick, with its lowest 50% of atoms held and Al and Rh outermost. In rev-vdW-DF2 it had the lowest surface energy of 8 endings of 5 low-index faces that aren't polar, each in its smallest cell, at chemical potentials midway between those of the film's equilibria with its two neighbouring solids. In rev-vdW-DF2's tests of this slab with Cl, CO and an adatom, a finer k-mesh than the energies' moved an energy of adsorption by up to 0.04 eV (2.3%), a wider cell (where the site was the same) by 0.009 eV (0.5%), and more held layers by 0.06 eV (3.7%), where the percentages are of those energies' mean size.", "method": "Plane-wave PAW DFT in our DFT code. rev-vdW-DF2 made the structures and vibrations, from starts that learned potentials proposed, and r²SCAN+rVV10, optB88-vdW and RPBE are single points on those structures. optB88-vdW is close kin to rev-vdW-DF2, so their agreement shows little, and RPBE has no dispersion, so it binds large fragments too weakly. A star marks what is adsorbed. Each fragment is alone in its cell on a clean face, where a film that grows is crowded and rough. Energies are electronic, with no zero-point energy unless they say so. The slab is Al56Rh56, with its lowest 56 atoms held, in a cell of 1.77 nm² by 25 Å, with a dipole correction. Its k-mesh is 2×2 shifted for structures and 2×2 shifted for energies, which are extrapolated from a Gaussian smearing of 0.2 eV. Each energy had a search for lower electronic states. rev-vdW-DF2's also tested for a magnet, and the other methods have spin only where it found one. Wavenumbers are with the slab held still, so by the reduced mass the stretch of a bond to one of its atoms is too low, by up to about half where that atom is much the lighter. Reactants and products are each at their lowest found, and apart, from runs that aren't among those timed here. Free molecules and solids were relaxed in rev-vdW-DF2 too, in cells and meshes of their own, and each method has one cutoff for them and the slab. Atoms count as bonded within 1.22 times the sum of their covalent radii plus 0.1 Å, and hollows of different stacking aren't told apart.", "search": "The learned potential PET-MAD began 32 scans, and refined the lowest, which it also tried at 24 other places. Another learned potential climbed from 32 copies of the lowest tops. DFT tried 2 of the lowest paths, and a lower one may exist. Moves between sites and conformers are taken to be faster than the step. One calculator jumped between all these structures, which is the likely cause of any warning on its trajectory's energy.", "known_errors": ["Against 15 barriers of small molecules on Ru, Rh, Ir and NiAl, derived from measurements (three are those of functionals that match molecular beams, one of them RPBE), the mean absolute error was 0.41 eV (46% of the mean size) in rev-vdW-DF2, 0.50 (55%) in r²SCAN+rVV10, 0.35 (39%) in optB88-vdW and 0.16 (18%) in RPBE. On average rev-vdW-DF2 put the 7 from the gas 0.56 eV (77%) too low, the 5 splittings on the surface 0.29 eV (31%) too low and the 3 recombinations 0.28 eV (22%) too high. In rev-vdW-DF2, 29 differences between them of over 0.2 eV (0.87 on average) were 58% off, and 86% had the right sign. So rev-vdW-DF2 missed our pass mark (0.2 eV and 25%, with differences under 50% off and 85% right in sign). RPBE met it. Trends between faces are barely tested. No measured case had a halogen, a precursor or a large ligand, or was on Mo or a silicide.", "In all 26 whole reactions that were checked against tabulated enthalpies (of metal halides, carbonyls and RuO₄), all four methods put the way from the gaseous precursor to the film too far uphill, by a mean 1.6 to 1.9 eV a molecule (47% to 57% of the mean size). Their spread doesn't show this error, and how it's shared among the steps is unknown.", "A random 162 steps were searched again on PET-MAD alone, about three times as hard and from another seed. In rev-vdW-DF2 its top was over 0.1 eV lower (about 14% of a typical barrier) in 24, and that much higher in 11. Only 10 of the lower ones were converged saddles that lead to the products, and those were at most 0.5 eV lower.", "As a test of the program alone, VASP made r²SCAN+rVV10 single points on the same structures for 1099 steps of smaller fragments without spin. Its barriers differed from our DFT code's by a mean 0.004 eV (0.6% of their mean size), and by at most 0.03."], "outcome": "The top is a saddle that was converged on DFT's forces, with a negative curvature along its mode. DFT relaxations from its two sides gave the structures before and after it. Those could stop at 0.05 eV/Å, so either may be a shelf and no true minimum. The Al–C distance is already 2.76 Å in the minimum before this saddle, which is past what counts as a bond. ", "top_above_the_reactants_eV": {"r²SCAN+rVV10": 0.26, "optB88-vdW": -0.1, "RPBE": -0.42}, "top_above_the_free_molecule_eV": {"r²SCAN+rVV10": -3.1, "optB88-vdW": -2.81, "RPBE": -0.72, "signs": "agree"}, "reaction_energy_eV": {"rev-vdW-DF2": -0.56, "r²SCAN+rVV10": -0.35, "optB88-vdW": -0.69, "RPBE": -1.03, "range": "0.68 eV, 103% of their mean size (0.34 eV without RPBE)", "signs": "agree"}, "rates": {"about": "By transition-state theory, at kT/h over the highest in free energy of the top and the two sides, with no tunnelling, diffusion or count of equivalent paths. Where two fragments meet, a constant is per site, and is to be multiplied by both coverages. The adsorbate's atoms vibrate harmonically on a rigid slab, with imaginary modes and those under 50 cm⁻¹ raised to that, which understates the entropy of what is loosely bound.", "°C": [200, 300, 400], "forward": {"rev-vdW-DF2_zero_point_change_to_the_top_eV": -0.06, "rev-vdW-DF2_prefactor_over_the_top_at_300_°C_per_s": "9.8e+14", "log10_rate_constant_per_s": {"rev-vdW-DF2": [13.0, 13.1, 13.1], "r²SCAN+rVV10": [12.8, 13.1, 13.1], "optB88-vdW": [13.0, 13.1, 13.1], "RPBE": [13.0, 13.1, 13.1], "range": [0.2, 0.0, 0.0], "range_without_RPBE": [0.2, 0.0, 0.0]}}, "backward": {"rev-vdW-DF2_zero_point_change_to_the_top_eV": -0.03, "rev-vdW-DF2_prefactor_over_the_top_at_300_°C_per_s": "1.9e+13", "log10_rate_constant_per_s": {"rev-vdW-DF2": [5.1, 6.2, 7.0], "r²SCAN+rVV10": [7.1, 8.0, 8.5], "optB88-vdW": [3.7, 5.0, 6.0], "RPBE": [0.1, 2.0, 3.4], "range": [7.0, 6.0, 5.1], "range_without_RPBE": [3.4, 3.0, 2.5]}}, "from_the_gas": {"about": "Of an ideal gas that is trapped at every collision, and then either leaves or takes this step, on 15 sites a nm².", "collisions_per_site_and_s_at_10_Pa": [6000.0, 5500.0, 5000.0], "log10_chance_per_collision": {"rev-vdW-DF2": [0.0, 0.0, 0.0], "r²SCAN+rVV10": [0.0, 0.0, 0.0], "optB88-vdW": [0.0, 0.0, 0.0], "RPBE": [-6.5, -6.8, -7.0], "range": [6.5, 6.8, 7.0], "range_without_RPBE": [0.0, 0.0, 0.0]}}}, "in_rev-vdW-DF2": {"apart": {"Al(N(CH3)2)2(Cp)*": "Al to 1 Al and 2 Rh; N to 1 Rh (×2); C to 1 Rh (×4)", "Al(N(CH3)2)2*": "Al to 2 Al and 2 Rh; N to 1 Al (×2)", "(Cp)*": "C to 1 Rh (×3)"}, "along_the_path": {"before": {"eV_against_the_top_on_the_structures_mesh": -0.14, "parting_Al1–C28_Å": 2.76, "bonded": "Al to 2 Al and 2 Rh; N to 1 Al; C to 1 Rh (×3)"}, "top": {"eV_against_the_top_on_the_structures_mesh": 0.0, "parting_Al1–C28_Å": 3.31, "bonded": "Al to 2 Al and 2 Rh; N to 1 Al; C to 1 Al; C to 1 Rh (×2)"}, "after": {"eV_against_the_top_on_the_structures_mesh": -0.44, "parting_Al1–C28_Å": 4.17, "bonded": "Al to 2 Al and 2 Rh; N to 1 Al; C to 1 Rh; C to 1 Al (×3)"}}, "at_the_top": {"bonds_to_the_slab_Å": {"Al1–Rh(s)": [2.39, 2.92], "Al1–Al(s)": [2.75, 3.13], "N6–Al(s)": [2.08], "C20–Al(s)": [2.49], "C26–Rh(s)": [2.27], "C28–Rh(s)": [2.53]}, "own_bonds_Å": {"Al1–N6": 1.96, "C2–N6": 1.48, "N6–C7": 1.48, "Al1–N15": 1.8, "C11–N15": 1.45, "N15–C16": 1.45, "C20–C22": 1.4, "C22–C24": 1.43, "C24–C26": 1.43, "C20–C28": 1.44, "C26–C28": 1.46}, "bader_charge_e": -0.02, "bader_charges_e": {"Al1": 2.07, "C2": 0.3, "N6": -1.48, "C7": 0.29, "C11": 0.34, "N15": -1.41, "C16": 0.35, "C20": -0.2, "C22": -0.08, "C24": -0.14, "C26": -0.1, "C28": -0.14}, "work_function_eV": {"clean": 5.02, "with_it": 4.27}, "d_band_centre_of_the_bonded_atoms_when_clean_eV": -1.62, "largest_move_of_a_slab_atom_Å": 0.35, "wavenumbers_cm-1": "99i 43 59 70 74 83 90 107 124 140 174 178 185 195 209 229 232 252 260 267 282 294 365 386 438 504 559 566 625 633 743 745 771 808 830 852 884 961 968 973 1014 1030 1042 1047 1071 1073 1076 1087 1121 1129 1148 1199 1218 1249 1288 1323 1373 1379 1391 1399 1405 1411 1414 1418 1422 1432 1434 1444 1448 1465 2849 2857 2879 2886 2889 2892 2943 2948 2959 2969 3013 3021 3078 3091 3103 3112 3122"}}, "notes": ["Whatever has over nine atoms other than H is in a wider cell than the rest. Each energy is taken against its own cell's clean slab.", "No barrier was sought between the gas and its adsorbed state.", "In optB88-vdW, RPBE the top lies below the reactants or the products, so the barrier is only the rise to the higher of those."], "doubts": ["Some of these results are doubtful; see the notes after them."], "notes_on_the_results": {"doubts": ["Al(N(CH3)2)2(Cp)* has a ring that lies on the slab, and holds its Al by only one carbon, so it's well on the way to splitting."]}, "run_times": ["a search for a fragment's poses with the learned potential PET-MAD (141 atoms): 1,417 s on 16 vCPUs (AMD EPYC).", "a search for a step's saddles with the learned potential PET-MAD (141 atoms): 1,901 s on 16 vCPUs (AMD EPYC).", "rev-vdW-DF2 search for a saddle and its ends in our DFT code, with the learned potential PET-MAD choosing the steps, 3 runs (141 atoms): 344 to 4,162 s each on 16 vCPUs (AMD EPYC).", "rev-vdW-DF2 relaxation of a slab in our DFT code (112 atoms): 67 s on 16 vCPUs (AMD EPYC).", "rev-vdW-DF2 single point on a slab in our DFT code, with a search for lower electronic states, 3 runs (112 to 141 atoms): 44 to 496 s each on 16 vCPUs (AMD EPYC).", "r²SCAN+rVV10 single point on a slab in our DFT code, with a search for lower electronic states, 2 runs (112 to 141 atoms): 207 to 398 s each on 16 vCPUs (AMD EPYC, Intel Xeon).", "optB88-vdW single point on a slab in our DFT code, with a search for lower electronic states, 2 runs (112 to 141 atoms): 57 to 58 s each on 16 vCPUs (AMD EPYC).", "RPBE single point on a slab in our DFT code, with a search for lower electronic states, 2 runs (112 to 141 atoms): 45 to 48 s each on 16 vCPUs (AMD EPYC, Intel Xeon).", "searches for saddles and their ends with a learned potential, and not DFT (141 atoms): 20 s on one shared H100.", "rev-vdW-DF2 force constants of an adsorbate by finite differences in our DFT code, 5 runs (141 atoms): 912 to 2,609 s each on 16 vCPUs (AMD EPYC, Intel Xeon)."]}